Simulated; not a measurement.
{"material": "amorphous SiO₂/largely crystalline HfO₂ with an oxide layer of 75% Lu and 25% W", "family": "dipole layers between amorphous silica and largely crystalline hafnia", "design": {"dopant": "W", "codopant": "Lu", "share": 75}, "added_cations_1e14_per_cm2": {"Lu": 5.44, "W": 1.81}, "method": "Learned potentials made this structure. NEP89 quenched the two films, and PET-MAD relaxed them, and then, with every mass set to 25 u, melted the middle of the stack at 5000 K, held it at 3200 K for 4.5 ps, cooled it to 1400 K in 9 ps and then to 100 K, and relaxed it. r²SCAN at 500 eV (PAW, Γ point, dipole correction) then relaxed it for up to 12 steps, towards 0.12 eV/Å. Atoms tagged 0 stayed where the potentials put them, and those tagged 2 moved as one body. The undoped stacks' and crystalline oxides' values were calculated beforehand in the DFT code, with the same PAW files. A threshold shift is the vacuum step of a blank, which is the same stack with a layer of HfO₂, less this stack's.", "check_against_measurements": "This method missed its check: for six elements, differences between mean shifts were 0.32 V off, where 0.25 was allowed and predicting no change gives 0.44. That supports a large change's direction, and not its size. The other quantities are unchecked. No measured shift was compared for Lu. No measured shift was compared for W.", "limits": "There is no silicon channel, gate metal or fixed charge, and the layer was put at the interface by hand. The potentials have no explicit long-range electrostatics. PET-MAD's energies favour large dipoles more than r²SCAN's do, so it probably exaggerates differences between layers. The slab's free faces can set its gap. The melt's height is fixed by an assumed volume for each oxide, which the added thickness mostly repeats.", "note": "This is one small glass. Its step scatters from glass to glass by 0.6 to 1.2 V, depending on the layer, so only the mean of many is a prediction. A state's shares are as the DFT code divides it among the atoms, and another division would give other shares.", "zero_of_the_shifts": "The blank only adds HfO₂ to HfO₂, which should shift nothing, yet its vacuum step lies 0.26 ± 0.05 V from that of the stack with no layer, for an unknown cause. So the zero of these shifts is unsure by about that much, and those from the blank were mostly more negative than the measured ones. This layer's mean shift is negative from the blank and positive from the stack with no layer, so the calculation doesn't show which way it moves a threshold.", "threshold_shift_of_all_cells_V": {"mean": -0.104, "standard_error": 0.07, "cells": 127, "mean_from_the_stack_with_no_layer": 0.164}, "r2SCAN": {"vacuum_step_hafnia_less_silica_eV": -0.185, "slab_gap_eV": 2.922, "highest_filled_state_shares": {"O": 0.86, "Si": 0.03, "Hf": 0.01, "Lu": 0.1, "W": 0.0}, "lowest_empty_state_shares": {"O": 0.39, "Si": 0.01, "Hf": 0.03, "Lu": 0.02, "W": 0.56}, "threshold_shift_V": -1.335, "largest_force_left_eV_per_angstrom": 0.093, "dopants": {"Lu": {"effective_coordination_number": 5.32, "oxygen_bond_angstrom": 2.23, "share_of_its_oxygens_on_Si": 0.39, "share_of_its_oxygens_on_Hf": 0.57}, "W": {"effective_coordination_number": 4.63, "oxygen_bond_angstrom": 1.846, "share_of_its_oxygens_on_Si": 0.2, "share_of_its_oxygens_on_Hf": 0.4}}, "Si_O_Si_bridges": 41, "oxygens_on_one_Si": 13, "O_O_bonds": 0}, "structure_from_the_learned_potentials": {"cell_angstrom": [10.5, 10.5, 30.0], "elements": "O Si O Si O O O Si O O Si Si O O Si Si O Si O Si O O O O O O Si O O Si Si O Si O O O O O O O O O Si O Si Si Si Si O O O O O O O O Si Si O O O O Si Si O O Si O O O O Si O O Hf O Hf O O O O O O O Hf Hf O Hf O O O O O O O O O O O Hf O Hf O O O Hf Hf O Hf O Hf O O O O Hf O O O O O Hf Hf Hf O Hf O Hf O O O O O Hf Hf O Hf Hf Hf O Hf O Hf O O Lu O W Lu Lu O O O O O O O O Lu O O Lu O W O O Lu", "tags": "10011010111001110001011000111001110010000001100101111000100010110011111012112111111111122212211122222221211122212221212122211111222121122221112211111111111111111111111", "positions_angstrom": [[6.462, 0.531, 12.125], [8.084, 5.656, 6.807], [2.458, 1.23, 8.003], [1.388, 2.01, 11.346], [4.073, 6.697, 10.182], [4.621, 7.228, 5.712], [2.219, 2.809, 10.144], [8.967, 0.831, 7.391], [4.091, 7.257, 12.619], [6.049, 8.014, 10.828], [4.979, 4.123, 13.207], [7.81, 8.662, 7.008], [7.625, 8.585, 8.641], [8.507, 6.959, 10.835], [3.313, 7.777, 11.293], [6.201, 8.788, 9.46], [8.011, 5.58, 8.435], [2.859, 3.557, 5.974], [8.404, 7.239, 6.48], [9.739, 4.142, 15.61], [5.014, 1.647, 7.449], [9.054, 5.586, 15.258], [0.038, 2.771, 11.748], [6.356, 9.006, 6.376], [0.539, 3.223, 8.171], [4.599, 8.04, 8.175], [6.444, 2.076, 11.565], [9.186, 4.393, 10.228], [8.894, 2.802, 15.474], [5.016, 5.669, 6.126], [3.93, 6.607, 8.601], [7.875, 8.98, 12.66], [1.223, 7.39, 9.442], [1.79, 7.236, 10.971], [9.648, 1.973, 6.442], [4.716, 5.544, 7.704], [0.986, 0.578, 10.738], [10.43, 6.488, 9.159], [6.643, 5.344, 6.042], [5.637, 10.237, 8.965], [2.336, 6.854, 8.359], [2.965, 3.714, 7.585], [6.07, 1.26, 8.596], [7.889, 2.716, 11.78], [5.62, 6.763, 12.297], [10.417, 3.417, 6.652], [4.815, 8.59, 6.646], [9.013, 8.239, 11.777], [9.85, 0.458, 8.685], [9.402, 9.433, 10.741], [6.592, 6.963, 13.503], [2.262, 1.76, 12.685], [3.47, 9.364, 11.34], [3.967, 4.629, 5.379], [7.546, 1.38, 7.949], [0.984, 8.976, 9.251], [7.01, 10.098, 13.358], [3.644, 0.997, 6.861], [3.87, 9.921, 6.431], [9.304, 4.615, 6.422], [5.216, 2.657, 12.438], [1.226, 3.705, 5.67], [9.008, 5.895, 9.706], [9.203, 3.689, 11.685], [8.76, 9.914, 6.603], [3.258, 1.998, 5.614], [0.049, 10.127, 9.867], [1.79, 9.444, 17.248], [6.02, 2.075, 9.984], [0.642, 4.116, 14.733], [10.167, 7.796, 12.757], [2.073, 2.758, 8.537], [9.268, 4.822, 12.761], [3.225, 9.035, 22.799], [8.476, 9.076, 19.106], [5.232, 5.561, 19.567], [1.473, 7.921, 23.085], [2.793, 4.745, 19.345], [3.694, 1.406, 14.931], [2.636, 10.238, 19.996], [4.943, 5.96, 16.799], [3.233, 7.639, 18.797], [4.934, 2.32, 21.032], [7.753, 0.166, 14.717], [5.101, 7.658, 17.664], [3.138, 1.622, 20.278], [1.491, 7.384, 20.794], [10.223, 0.008, 24.188], [8.472, 4.105, 24.614], [4.971, 4.105, 24.621], [6.764, 2.992, 19.005], [8.475, 1.3, 24.563], [1.475, 9.359, 24.612], [1.17, 7.242, 15.392], [6.787, 7.835, 18.859], [8.021, 9.946, 17.261], [10.222, 9.035, 22.798], [8.472, 9.357, 24.614], [4.972, 6.548, 24.564], [3.224, 5.255, 24.19], [10.22, 1.258, 22.603], [3.225, 0.004, 24.19], [1.47, 6.549, 24.557], [1.447, 2.464, 21.043], [1.469, 1.301, 24.56], [10.046, 6.327, 20.42], [2.3, 2.846, 14.655], [1.15, 1.371, 15.871], [6.723, 0.006, 24.19], [3.225, 3.785, 22.799], [8.471, 2.67, 23.088], [8.204, 5.355, 20.092], [6.719, 3.786, 22.8], [3.225, 1.258, 22.608], [4.973, 9.356, 24.617], [1.511, 8.826, 19.236], [6.718, 6.509, 22.608], [7.297, 4.753, 17.292], [6.72, 9.037, 22.798], [10.168, 7.664, 18.892], [10.222, 6.508, 22.604], [8.472, 7.921, 23.088], [6.721, 5.254, 24.192], [3.422, 6.368, 20.365], [8.474, 7.798, 20.915], [6.668, 6.638, 20.492], [10.293, 10.117, 19.661], [1.513, 3.797, 18.161], [1.476, 4.107, 24.614], [3.224, 6.508, 22.606], [4.976, 1.299, 24.566], [10.233, 4.267, 17.181], [8.474, 6.546, 24.558], [6.772, 1.685, 20.459], [8.528, 3.956, 18.577], [10.224, 3.783, 22.799], [4.973, 7.918, 23.089], [1.474, 2.67, 23.086], [10.224, 5.255, 24.187], [2.804, 3.461, 16.642], [10.32, 1.576, 20.15], [6.52, 8.072, 16.23], [4.972, 2.668, 23.09], [6.721, 1.26, 22.606], [8.59, 2.464, 20.94], [9.563, 1.057, 16.307], [9.354, 2.02, 18.417], [1.246, 8.991, 15.52], [3.178, 0.97, 16.945], [3.777, 0.18, 13.11], [5.618, 9.783, 14.204], [4.118, 2.037, 18.575], [5.892, 4.282, 14.502], [1.5, 1.896, 18.732], [0.037, 4.585, 19.601], [3.408, 4.16, 13.607], [2.38, 9.512, 14.264], [7.365, 10.411, 19.973], [6.844, 5.907, 15.383], [6.006, 1.126, 16.647], [4.662, 9.556, 16.891], [0.038, 6.067, 13.781], [5.467, 5.169, 11.99], [6.453, 10.033, 16.104], [4.938, 7.62, 21.031], [10.11, 9.568, 15.331], [5.175, 4.046, 17.913]]}, "structure_after_r2SCAN": {"cell_angstrom": [10.5, 10.5, 30.0], "elements": "O Si O Si O O O Si O O Si Si O O Si Si O Si O Si O O O O O O Si O O Si Si O Si O O O O O O O O O Si O Si Si Si Si O O O O O O O O Si Si O O O O Si Si O O Si O O O O Si O O Hf O Hf O O O O O O O Hf Hf O Hf O O O O O O O O O O O Hf O Hf O O O Hf Hf O Hf O Hf O O O O Hf O O O O O Hf Hf Hf O Hf O Hf O O O O O Hf Hf O Hf Hf Hf O Hf O Hf O O Lu O W Lu Lu O O O O O O O O Lu O O Lu O W O O Lu", "tags": "10011010111001110001011000111001110010000001100101111000100010110011111012112111111111122212211122222221211122212221212122211111222121122221112211111111111111111111111", "positions_angstrom": [[6.567, 0.535, 11.988], [8.084, 5.656, 6.807], [2.458, 1.23, 8.003], [1.414, 1.997, 11.316], [4.095, 6.661, 10.17], [4.621, 7.228, 5.712], [2.232, 2.823, 10.134], [8.967, 0.831, 7.391], [4.166, 7.254, 12.581], [6.079, 7.961, 10.785], [5.078, 4.135, 13.097], [7.81, 8.662, 7.008], [7.625, 8.585, 8.641], [8.514, 6.936, 10.808], [3.367, 7.762, 11.265], [6.2, 8.787, 9.449], [8.011, 5.58, 8.435], [2.859, 3.557, 5.974], [8.404, 7.239, 6.48], [9.898, 4.141, 15.414], [5.014, 1.647, 7.449], [9.251, 5.609, 15.106], [0.058, 2.734, 11.72], [6.356, 9.006, 6.376], [0.539, 3.223, 8.171], [4.599, 8.04, 8.175], [6.508, 2.1, 11.5], [9.229, 4.349, 10.145], [9.041, 2.816, 15.226], [5.016, 5.669, 6.126], [3.93, 6.607, 8.601], [7.899, 8.95, 12.584], [1.228, 7.391, 9.448], [1.83, 7.222, 10.966], [9.648, 1.973, 6.442], [4.716, 5.544, 7.704], [1.015, 0.564, 10.713], [10.43, 6.488, 9.159], [6.643, 5.344, 6.042], [5.637, 10.237, 8.965], [2.336, 6.854, 8.359], [2.965, 3.714, 7.585], [6.07, 1.26, 8.596], [7.931, 2.756, 11.749], [5.69, 6.762, 12.189], [10.417, 3.417, 6.652], [4.815, 8.59, 6.646], [9.041, 8.223, 11.72], [9.85, 0.458, 8.685], [9.385, 9.435, 10.688], [6.706, 6.92, 13.36], [2.34, 1.767, 12.609], [3.561, 9.34, 11.218], [3.967, 4.629, 5.379], [7.546, 1.38, 7.949], [0.984, 8.976, 9.251], [7.104, 10.127, 13.245], [3.644, 0.997, 6.861], [3.87, 9.921, 6.431], [9.304, 4.615, 6.422], [5.268, 2.64, 12.366], [1.226, 3.705, 5.67], [9.021, 5.871, 9.694], [9.26, 3.69, 11.623], [8.76, 9.914, 6.603], [3.258, 1.998, 5.614], [0.055, 10.128, 9.857], [1.934, 9.393, 17.017], [6.042, 2.127, 9.939], [0.798, 4.116, 14.536], [10.248, 7.837, 12.652], [2.073, 2.758, 8.537], [9.371, 4.877, 12.629], [3.4, 8.877, 22.546], [8.65, 8.957, 18.853], [5.388, 5.463, 19.306], [1.648, 7.763, 22.831], [2.95, 4.622, 19.172], [3.837, 1.394, 14.792], [2.802, 10.13, 19.727], [5.122, 5.911, 16.571], [3.377, 7.52, 18.556], [5.115, 2.17, 20.79], [7.879, 0.203, 14.561], [5.243, 7.58, 17.47], [3.309, 1.504, 20.053], [1.66, 7.282, 20.565], [10.399, -0.15, 23.934], [8.648, 3.948, 24.36], [5.146, 3.947, 24.368], [6.926, 2.893, 18.773], [8.65, 1.142, 24.309], [1.651, 9.202, 24.358], [1.347, 7.229, 15.192], [6.962, 7.724, 18.617], [8.178, 9.901, 17.056], [10.398, 8.878, 22.545], [8.647, 9.2, 24.36], [5.148, 6.39, 24.31], [3.4, 5.097, 23.936], [10.396, 1.1, 22.35], [3.4, -0.153, 23.937], [1.645, 6.392, 24.303], [1.605, 2.326, 20.8], [1.644, 1.143, 24.307], [10.218, 6.223, 20.174], [2.445, 2.848, 14.555], [1.281, 1.369, 15.681], [6.899, -0.152, 23.936], [3.401, 3.628, 22.545], [8.647, 2.512, 22.834], [8.378, 5.237, 19.868], [6.894, 3.629, 22.547], [3.4, 1.101, 22.354], [5.149, 9.199, 24.364], [1.677, 8.708, 18.994], [6.893, 6.351, 22.354], [7.473, 4.685, 17.085], [6.896, 8.879, 22.544], [10.345, 7.543, 18.638], [10.398, 6.35, 22.35], [8.647, 7.763, 22.834], [6.897, 5.097, 23.938], [3.584, 6.255, 20.132], [8.644, 7.675, 20.662], [6.841, 6.513, 20.235], [10.464, 9.993, 19.403], [1.662, 3.71, 17.977], [1.651, 3.95, 24.36], [3.4, 6.351, 22.353], [5.152, 1.142, 24.312], [10.398, 4.196, 16.979], [8.65, 6.389, 24.304], [6.948, 1.556, 20.205], [8.681, 3.853, 18.361], [10.4, 3.626, 22.545], [5.148, 7.761, 22.835], [1.65, 2.512, 22.833], [10.399, 5.098, 23.933], [2.993, 3.454, 16.475], [10.487, 1.439, 19.898], [6.658, 8.056, 16.03], [5.148, 2.511, 22.837], [6.897, 1.103, 22.352], [8.762, 2.329, 20.688], [9.679, 1.05, 16.067], [9.522, 1.919, 18.172], [1.371, 8.982, 15.297], [3.302, 0.876, 16.783], [3.91, 0.232, 12.97], [5.717, 9.814, 14.078], [4.271, 1.949, 18.358], [6.042, 4.26, 14.355], [1.666, 1.799, 18.49], [0.205, 4.475, 19.392], [3.516, 4.197, 13.495], [2.497, 9.528, 14.046], [7.548, 10.281, 19.743], [7.025, 5.894, 15.225], [6.154, 1.103, 16.508], [4.822, 9.517, 16.749], [0.235, 6.078, 13.601], [5.53, 5.166, 11.858], [6.581, 10.009, 15.959], [5.116, 7.502, 20.776], [10.23, 9.55, 15.132], [5.34, 3.937, 17.642]]}, "run_times": ["melt and quench of 2 cells with the learned potential PET-MAD, 64 runs (167 atoms): 3,317 to 6,830 s each on 4 vCPUs (AMD EPYC).", "r²SCAN relaxation, 128 runs (167 atoms): 148 to 882 s each on 16 vCPUs (AMD EPYC, Intel Xeon).", "HSE06 single point, 4 runs (167 atoms): 535 to 853 s each on 16 vCPUs (AMD EPYC, Intel Xeon)."]}